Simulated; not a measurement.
{"formula": "Rh3Sb", "space_group": "I4/mmm", "property": "band gap", "method": {"name": "HSE06, without phonons or spin–orbit coupling", "program": "dft", "known_error": "In our tests HSE06 closed several narrow gaps, of up to 0.3 eV, and an optical one of 0.75 eV. A zero can also be false where the real crystal has a lower symmetry."}, "notes": ["The run keeps the crystal's symmetry, so it could miss a gap that needs orbitals or charges to order.", "An atomic sphere holds only a third to three quarters of a 4d or 5d ion's spin.", "The remaining notes are on the crystal's structure and ground state.", "The magnetic orders were compared without spin–orbit coupling, which is strong on Rh, and can change which is lowest.", "r²SCAN can give a metal moments that are too large, or that the real one lacks, and can choose the wrong order."], "caution": "The crystal's structure or ground state is in some doubt; see the notes after the results.", "structure": {"cell": {"a": 4.027, "c": 7.509}, "sites": [["Rh", "2a", 0, 0, 0], ["Rh", "4d", 0, 0.5, 0.25], ["Sb", "2b", 0, 0, 0.5]], "relaxed_in": "r²SCAN", "starting_structure": "a calculated one from the Alexandria database"}, "values": {"band_gap_eV": 0.0, "sizes_of_the_largest_moments_within_atomic_spheres_μB": {"Rh": 0.98}}, "ground_state": {"method": "r²SCAN", "program": "dft", "energy_above_hull_meV_per_atom": 59, "band_gap_eV": 0.0, "band_gap_with_spin_orbit_eV": 0.0, "magnetic_order": "ferromagnetic"}, "notes_on_the_results": {"notes": ["Neither spin has a gap at the Fermi level in HSE06.", "The remaining notes are on the crystal's structure and ground state.", "Another structure of this formula, one from the Materials Project in space group Pm-3m, lies 50 meV per atom below the crystal."]}, "run_times": {"this_property": ["HSE06 single point with band energies (4 atoms, 245 k-points, bands at 12 k-points, spin-polarised): 22 s on 16 vCPUs (Intel Xeon).", "HSE06 single point (4 atoms, 245 k-points, spin-polarised): 11 s on 16 vCPUs (Intel Xeon).", "Together these used 8.8 vCPU-minutes."]}}